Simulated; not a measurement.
{"formula": "K3EuSi3O8(OH)2", "space_group": "Pnma", "property": "orbital make-up of the electronic states", "method": {"name": "r²SCAN, with Löwdin's projections of the states", "program": "our DFT code", "known_error": "In our tests on 61 crystals, our DFT code and VASP agreed within 0.05 eV on a centre and 1 point on a share nine times in ten, but another choice of orbitals often changes a share by 10 to 60% of itself, and typically moves a centre by 0.1 eV, or by 0.3 for an early metal's d and 0.7 for a metal's p."}, "notes": ["Our DFT code projects the states on free atoms' orbitals, made orthogonal by Löwdin's method, and our own script averages over energy, so counts and shares are approximate.", "A shell's centre is the mean energy of the middle 80% of its filled states, over all its element's atoms, and its marks are the means around their 10% and 90% points. Its count includes its share of the bonds, so a formally empty shell has one too.", "What a shell has below the lowest energy that is counted, as in the 2s bands of N, O and F, is left out, so its count can be short.", "Energies are from the valence-band top, and states are counted down to −12 eV, or −17 for K 3p. A shell may have gaps between its marks, so its centre is a mean and needn't be a level. Weight in a distant band can pull a mark far out, and the centre too.", "The shares of the highest filled and the lowest empty state are means over any states that are degenerate with them. Those within 0.3 eV can differ, since a flatter band nearby can outweigh that state.", "The rest of the states lies in shells that aren't named, such as most elements' outer s, or in no orbital, as between the atoms. Most metals' empty p shells aren't projected on, so their neighbours' counts and shares take in part of that weight.", "The d shell of Eu is wide enough to take in part of the neighbours' states, so its weight in the filled states can be too high.", "These states are calculated without spin–orbit coupling, which would split Eu 4f.", "The remaining notes are on the crystal's structure and ground state.", "r²SCAN puts Eu's filled 4f levels too high, which narrows the gap of a compound of divalent Eu or closes it, and its volume can be 5% too small. It also binds trivalent Eu too weakly, by about 0.6 eV for each Eu atom beyond its usual error, in our test against measurement.", "Beside the open 4f shell of trivalent Ce, Eu or Yb, the gap in r²SCAN usually opens at the 4f levels, and was 4 to 8 times too narrow in our tests on five oxides.", "r²SCAN can choose the wrong magnetic order, or give one to a crystal that really has none."], "caution": "The crystal's structure or ground state is in some doubt; see the notes after the results.", "structure": {"cell": {"a": 13.238, "b": 13.584, "c": 5.932}, "sites": [["K", "4c", 0.1259, 0.25, 0.0723], ["K", "8d", 0.1368, 0.0184, 0.4165], ["Eu", "4c", 0.4574, 0.25, 0.9202], ["H", "8d", 0.0733, 0.0619, 0.8902], ["Si", "4c", 0.2486, 0.25, 0.5743], ["Si", "8d", 0.0982, 0.6006, 0.9155], ["O", "4c", 0.1283, 0.25, 0.5583], ["O", "4c", 0.2925, 0.25, 0.8253], ["O", "8d", 0.0317, 0.6274, 0.1357], ["O", "8d", 0.0411, 0.6246, 0.6835], ["O", "8d", 0.1324, 0.0178, 0.9185], ["O", "8d", 0.2102, 0.6536, 0.9295]], "relaxed_in": "r²SCAN", "starting_structure": "a calculated one from the Materials Project"}, "values": {"filled_shells": {"K 3p": {"electrons_per_atom": 6.0, "centre_eV": -12.12, "lower_mark_eV": -12.2, "upper_mark_eV": -12.0}, "Eu 5d": {"electrons_per_atom": 1.2, "centre_eV": -2.91, "lower_mark_eV": -5.0, "upper_mark_eV": -1.3}, "Eu 4f": {"electrons_per_atom": 6.2, "centre_eV": -0.72, "lower_mark_eV": -1.8, "upper_mark_eV": -0.1}, "H 1s": {"electrons_per_atom": 0.4, "centre_eV": -6.88, "lower_mark_eV": -8.3, "upper_mark_eV": -4.8}, "Si 3p": {"electrons_per_atom": 0.9, "centre_eV": -4.42, "lower_mark_eV": -7.1, "upper_mark_eV": -2.2}, "O 2p": {"electrons_per_atom": 5.1, "centre_eV": -2.8, "lower_mark_eV": -6.1, "upper_mark_eV": -1.0}}, "shares_within_0.3_eV_of_the_valence_band_top_percent": {"Eu 4f": 81, "O 2p": 17, "the rest": 2}, "shares_within_0.3_eV_of_the_conduction_band_bottom_percent": {"Eu 4f": 88, "O 2p": 10, "the rest": 2}, "shares_of_the_highest_filled_state_percent": {"Eu 4f": 74, "O 2p": 24, "the rest": 2}, "shares_of_the_lowest_empty_state_percent": {"Eu 4f": 92, "O 2p": 5, "Si 3p": 1, "the rest": 2}, "other_spins_edge_below_the_valence_band_top_eV": 0.76, "other_spins_edge_above_the_conduction_band_bottom_eV": 3.78, "top_and_bottom_have_opposite_spins": false}, "ground_state": {"method": "r²SCAN", "program": "our DFT code", "energy_above_hull_meV_per_atom": 0, "magnetic_order": "ferromagnetic", "kind_of_order_is_decided_in_this_method": false}, "notes_on_the_results": {"notes": ["The highest energy at which K 3p holds most of the states is −11.98 eV, and the next band begins 3.40 eV above that.", "The remaining notes are on the crystal's structure and ground state.", "Its Eu has a moment of about 6 μB, which marks it as trivalent, or nearly so. The real trivalent ion has no moment in its ground state, since its orbital moment, which is left out here, cancels its spin. r²SCAN also puts its one empty majority-spin 4f level at or just above the Fermi level, which closes any real gap or makes it far too narrow.", "The magnetic order is undecided, since the lowest states are too close to rank with confidence."]}, "run_times": {"this_property": ["Our DFT code, r²SCAN single point with density of states (76 atoms, 45 k-points, 200-point k-mesh for the density of states, spin-polarised): 10 min on 16 vCPUs (AMD EPYC)."]}}